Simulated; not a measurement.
{"formula": "Nb2O5", "space_group": "P2_1/m", "property": "Seebeck coefficient against doping and temperature", "of": {"carriers": "holes"}, "method": {"name": "Boltzmann equation at a constant relaxation time, on HSE06's bands with spin–orbit coupling, as our own script fitted them to its levels and r²SCAN's", "program": "The DFT code and BoltzTraP2 26.3.1", "known_error": "In our only tests with gaps over 1 eV in r²SCAN, on three oxides and TiCoSb, whose gaps reach 2.2 eV, it fell short of all 14 measured coefficients, typically by a third."}, "notes": ["BoltzTraP2 interpolated the bands from 319 k-points that symmetry leaves distinct, and misses further points near the edges by about 1 meV.", "Each mass is that of one parabolic band with as many holes and the same conductivity or Seebeck coefficient.", "The values without an axis are for grains of all orientations side by side. In so low a symmetry the axes are the conductivity's principal ones, which are found anew at each doping and temperature.", "While one sign of carrier conducts, the coefficient depends on how the relaxation time changes with energy, and not on its length. The second set of values has scattering in proportion to the density of states, which in doped crystals missed measurements by more, nearly always falling short, and sometimes had the wrong sign.", "Doping only moves the Fermi level in the static crystal's bands, which is crude at 10²¹ per cm³. Phonon drag and polarons are left out, and whether the crystal can be so doped or so heated isn't calculated.", "The remaining notes are on the crystal's structure and ground state.", "In a wide-gap oxide of Ti, V, Nb, Ta, Mo or W, the gap in r²SCAN+rVV10 is typically 0 to 15% below the measured edge of absorption, by our tests."], "caution": "Some of these results are doubtful; see the notes after them.", "structure": {"cell": {"a": 6.658, "b": 3.792, "c": 6.843, "beta": 90.36}, "sites": [["Nb", "2e", 0.1984, 0.25, 0.106], ["Nb", "2e", 0.734, 0.25, 0.3088], ["O", "2e", 0.0327, 0.25, 0.3223], ["O", "2e", 0.251, 0.25, 0.7914], ["O", "2e", 0.459, 0.25, 0.1729], ["O", "2e", 0.6712, 0.25, 0.5511], ["O", "2e", 0.8585, 0.25, 0.9682]], "relaxed_in": "r²SCAN+rVV10", "starting_structure": "a calculated one from the Materials Project"}, "values": {"net_doping_per_cm3": [1e+18, 1e+19, 1e+20, 1e+21], "seebeck_coefficient_microvolt_per_K": {"300 K": [669, 471, 279, 132], "600 K": [787, 589, 392, 207], "900 K": [845, 647, 449, 256]}, "seebeck_coefficient_with_scattering_by_density_of_states_microvolt_per_K": {"300 K": [594, 397, 204, 39], "600 K": [696, 498, 301, 117], "900 K": [764, 566, 368, 178]}, "seebeck_coefficient_by_axis_microvolt_per_K": {"best conducting": {"300 K": [672, 474, 283, 137], "600 K": [789, 590, 394, 207], "900 K": [841, 643, 445, 251]}, "second": {"300 K": [660, 463, 272, 137], "600 K": [796, 598, 401, 220], "900 K": [857, 659, 461, 269]}, "third": {"300 K": [676, 478, 284, 117], "600 K": [771, 573, 375, 187], "900 K": [830, 632, 435, 242]}}, "conductivity_over_relaxation_time_1e18_per_ohm_m_s": {"300 K": [0.0083, 0.083, 0.82, 7.3], "600 K": [0.0059, 0.059, 0.59, 5.3], "900 K": [0.0043, 0.043, 0.43, 4.0]}, "conductivity_over_relaxation_time_by_axis_1e18_per_ohm_m_s": {"best conducting": {"300 K": [0.01, 0.1, 1.0, 9.3], "600 K": [0.0074, 0.074, 0.74, 6.7], "900 K": [0.0054, 0.054, 0.54, 5.0]}, "second": {"300 K": [0.0089, 0.088, 0.86, 7.3], "600 K": [0.0064, 0.064, 0.63, 5.7], "900 K": [0.0049, 0.049, 0.49, 4.6]}, "third": {"300 K": [0.0059, 0.059, 0.59, 5.3], "600 K": [0.004, 0.04, 0.4, 3.5], "900 K": [0.0027, 0.027, 0.27, 2.5]}}, "fermi_level_below_the_valence_band_top_eV": {"300 K": [-0.13, -0.07, -0.01, 0.08], "600 K": [-0.34, -0.22, -0.1, 0.03], "900 K": [-0.58, -0.4, -0.22, -0.04]}, "conductivity_mass_in_electron_masses": {"300 K": [3.4, 3.4, 3.5, 3.9], "600 K": [4.7, 4.7, 4.8, 5.3], "900 K": [6.5, 6.5, 6.5, 7.0]}, "seebeck_mass_in_electron_masses": {"300 K": [3.9, 3.9, 4.0, 5.1], "600 K": [4.9, 4.9, 4.9, 5.1], "900 K": [5.1, 5.1, 5.1, 5.1]}, "highest_power_factor_over_relaxation_time_1e10_W_per_m_K2_s": {"300 K": 13, "600 K": 23, "900 K": 26}, "doping_at_that_power_factor_per_cm3": {"300 K": 1e+21, "600 K": 1e+21, "900 K": 1e+21}, "seebeck_coefficient_at_that_power_factor_microvolt_per_K": {"300 K": 132, "600 K": 207, "900 K": 256}, "gap_of_these_bands_eV": 4.09}, "ground_state": {"method": "r²SCAN+rVV10", "program": "dft", "energy_above_hull_meV_per_atom": 68, "magnetic_order": "none"}, "notes_on_the_results": {"notes": ["The bands are r²SCAN's, corrected by a fit to HSE06's own levels at 45 k-points. Near the edges the fit misses a point that is left out of it by about 3 meV, on average.", "The bands have a gap of 4.09 eV, against a gap of 3.06 eV in r²SCAN with spin–orbit coupling.", "Within 0.3 eV of their top, the valence bands have maxima at the zone-boundary point k = (0.5, 0, −0.5) (one valley), at the zone-boundary point k = (0.5, 0.5, −0.5) (one valley, shared by 2 bands, 0.10 eV lower), at a point near k = (0.28, 0.41, 0.08) (4 valleys, 0.13 eV lower), at a point near k = (0.25, 0.5, 0.07) (2 valleys, 0.16 eV lower) and further off at other points. Here k is in the reciprocal axes of the conventional cell. Valleys with a barrier of under 15 meV between them count as one.", "The highest power factor is sought among the dopings of 10¹⁷ to 10²¹ per cm³ that give the coefficient the carriers' own sign, and leave the Fermi level within 0.5 eV of the gap. At 300, 600 and 900 K it is still rising at one of those limits.", "The remaining notes are on the crystal's structure and ground state.", "The crystal's relaxation moved far from the starting structure.", "The crystal lies 68 meV per atom above another structure of this formula, a measured one (COD 1528678) in space group C2/c."]}, "run_times": {"this_property": ["r²SCAN single point, 2 runs (14 atoms): 4 s (48 k-points) and 16 s (216 k-points) on 4 vCPUs (AMD EPYC).", "r²SCAN single point with band energies (14 atoms, 48 k-points, bands at 113 k-points): 7 s on 16 vCPUs (AMD EPYC).", "r²SCAN single point with band energies, 2 runs (14 atoms, 48 k-points): 4 s (bands at 11 k-points) and 15 s (bands at 70 k-points) on 4 vCPUs (AMD EPYC).", "r²SCAN+SOC single point with band energies, 7 runs (14 atoms, 48 k-points): from 9 s (bands at 16 k-points) to 24 s (bands at 71 k-points) on 16 vCPUs (AMD EPYC), summing to 1.9 min.", "Gaussian-process model of a hybrid's correction to the bands, 3 runs: 2 to 3 s each on 4 vCPUs (AMD EPYC), summing to 7 s.", "HSE06+SOC single point with band energies, 3 runs (14 atoms, 45 k-points, light settings): from 77 s (bands at 9 k-points) to 95 s (bands at 12 k-points) on 16 vCPUs (AMD EPYC), summing to 4.4 min.", "BoltzTraP2, band interpolation and Boltzmann transport (14 atoms, 12 bands, 319 irreducible k-points): 7 s on 4 vCPUs (AMD EPYC).", "BoltzTraP2, band interpolation and search for valleys (14 atoms, 12 bands, 319 irreducible k-points): 4 s on 4 vCPUs (AMD EPYC).", "Together these used 1.8 vCPU-hours."]}}